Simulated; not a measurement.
{"case": "N in place of Si at the interface of NiSi₂(111) on Si(111), type B", "method": "The results below are calculated by density functional theory, and not measured. Each follows the name of its functional. The learned potential PET-MAD relaxed 184 starting structures. From its lowest, undistorted sites and displacements of the best, r²SCAN in our DFT code (PAW, 500 eV, Gaussian smearing of 0.1 eV) relaxed 36 to 0.02 eV/Å on a shifted 3×3 k-mesh, and gave the listed sites' values on 6×6. The slab has a dipole correction. Its two ends are held, at the distance that PET-MAD's relaxation or else the clean cell gave, unless r²SCAN's stress across it was over 0.3 GPa and so reset that. HSE06, also in our DFT code, ran on the whole cell at r²SCAN's structures. Its value is its difference from r²SCAN on 3×3, added to r²SCAN's. Taking that on 2×2 instead moves the energies and shifts that are given by up to 0.07 eV. For 5 of HSE06's sites our DFT code warned that a state with a gap or unpaired electrons might lie lower, which wasn't pursued. Band edges are the bulk crystal's in the same functional, placed in the cell by the potential at its atoms. A site has spin only where a moment is given. Nothing has spin–orbit coupling.", "check_against_measurements": "This method failed its check against measurements: r²SCAN missed 14 segregation and partition energies at silicides and germanides by 0.46 eV (root mean square), against 0.28 eV for guessing zero, though nearly all of those rest on one study each and about half weren't at equilibrium. Its shifts at the lowest site missed 22 measured changes in the effective barrier, mostly at unknown densities of dopant, by 0.26 eV, against 0.29 eV for guessing no change, and had the right sign for only 11 of the 15 that were 0.1 eV or more. No measurement tested the segregation energy from the semiconductor's interior, which site is lowest, the barriers themselves, or any value in HSE06 or at the lower density.", "numerical_checks": "In 24 cases at contacts, r²SCAN single points in VASP came within 0.08 eV of our DFT code's for one segregation energy each and any shift, and a finer k-mesh moved those by up to 0.04 eV. A longer search found no lower site for that energy but for a form of Se in Si that only a dense sheet can take. A slab thinner by a fifth moved four dopants' energies at one contact by up to 0.07 eV from the semiconductor's interior and 0.13 eV from the metal's.", "limits": "This is one ordered interface at 0 K, with one dopant atom in each cell. It has no steps, dislocations, vacancies, clusters or second phases, which can dominate a real sample, and nothing tests whether so much of the dopant would dissolve.", "interface": "Calculated figures here are r²SCAN's, unless another method is named. NiSi₂ (fluorite type, space group Fm-3m, with a = 5.39 Å before straining) is laid with its (111) face on Si(111), and its [−1 0 1] direction along the semiconductor's [1 0 −1]. The semiconductor has r²SCAN's own lattice, and the contact is strained to fit it, by +1.1% both along that direction and across it. That leaves it under a mean tension of 2.2 GPa, which a relaxed film lacks. That stress lowers a dopant's energy inside the contact by about 0.07 eV for each 5 Å³ that it adds, and does the opposite for one that shrinks the crystal. The Si ends in a plane of 4 Si. The next plane has 4 Si, and the one over it 4 Ni. The bonds from the semiconductor to the contact, up to 1.2 times the sum of the covalent radii, are 4 Si–Si of 2.36 Å. In type B the silicide is turned by 180° about the normal. Each Ni atom at the interface has seven Si neighbours. The slab has 29 Å of the semiconductor under 14 Å of the contact. The contact's far face is held on the strained crystal's sites, and is bare. Hydrogen closes every bond of the semiconductor's far face. The learned potential PET-MAD searched over where each crystal ends and how the two lie, with single atoms of Ni and Si added or removed, and r²SCAN relaxed 3 of its lowest structures. The lowest with no twin inside the Si was taken. Short anneals with that potential then found no lower arrangement of the same atoms. The search may have missed a lower structure, and kept only abrupt ones, so any mixing or further reaction of the two crystals is left out. The structure wasn't compared with a measured one.", "definitions": "The segregation energy is that of the cell with N on the lowest site found at the interface, less that with it on the lowest found in one side's interior, both in place of Si. It is negative where the dopant prefers the interface, which reaches from about 4.5 Å under the boundary to 3.4 Å over it. The boundary is the height at which Si, below, meets NiSi₂. The energies in sites count from that lowest site at the interface. Every cell is neutral and has one dopant, so in an interior too the dopants form a sheet. Its carriers can pass to the other side, 1 to 2 nm away, so that reference isn't a bulk crystal's at a set Fermi level. The shift is the doped cell's barrier for electrons less the clean cell's, from the electrostatic potential at the deep atoms of each side, so that it includes any band bending in the first 1 to 2 nm. The barrier for holes changes by as much the other way. A barrier lies between the Fermi level and a band edge of bulk Si, and is negative where the Fermi level is in that band. N was also tried in place of Ni or as an interstitial, with DFT only where the potential put that near the lowest. Sites that replace different atoms are compared at the chemical potentials that the crystals Si and NiSi₂ set.", "warnings": ["There is no value at a lower density, so how far the results are from a lone dopant's is untested.", "Some of these results are doubtful; see the notes after them."], "dopant_density_in_1e14_per_cm2": 1.95, "segregation_energy_eV": {"from the interior of Si": {"r2SCAN": -0.16, "HSE06": -0.13}, "from the interior of NiSi₂": {"r2SCAN": -0.83, "HSE06": -0.67}}, "electron_barrier_shift_eV": {"r2SCAN": -0.03, "HSE06": -0.08}, "lowest_site_at_the_interface": {"relaxed_in": "r2SCAN", "place": "the second atomic layer of Si", "sort": "in place of Si", "height_over_the_boundary_A": -2.1, "neighbours": "3 Si at 1.83 to 1.86 Å", "replaces_atom": 77, "moved_off_that_site_A": 0.5}, "partition_energy_eV": {"inside NiSi₂ less inside Si": {"r2SCAN": 0.67, "HSE06": 0.54}}, "barriers_eV": {"r2SCAN": {"clean": {"for electrons": 0.69, "for holes": 0.09}, "doped": {"for electrons": 0.66, "for holes": 0.12}}, "HSE06": {"clean": {"for electrons": 0.87, "for holes": 0.28}, "doped": {"for electrons": 0.79, "for holes": 0.36}}}, "over_all_sorts_of_site_in_r2SCAN": {"lowest_sort": {"at the interface": "as an interstitial", "inside Si": "as an interstitial", "inside NiSi₂": "as an interstitial"}, "segregation_energy_eV": {"from the interior of Si": -0.42, "from the interior of NiSi₂": -0.58}, "electron_barrier_shift_eV": -0.33}, "sites": [{"relaxed_in": "r2SCAN", "place": "the interior of Si", "sort": "as an interstitial", "height_over_the_boundary_A": -16.3, "neighbours": "3 Si at 1.72 to 1.77 Å", "largest_move_of_another_atom_A": 0.7, "counts_as_the_interface": false, "energy_eV": {"r2SCAN": -0.12}, "raises_the_upper_ends_levels_against_the_lowers_by_eV": {"r2SCAN": 0.52}}, {"relaxed_in": "r2SCAN", "place": "the interior of Si", "sort": "in place of Si", "height_over_the_boundary_A": -14.7, "neighbours": "3 Si at 1.83 to 1.86 Å", "replaces_atom": 36, "moved_off_that_site_A": 0.5, "moment_muB": {"r2SCAN": 0.8}, "counts_as_the_interface": false, "energy_eV": {"r2SCAN": 0.16, "HSE06": 0.13}}, {"relaxed_in": "r2SCAN", "place": "the sixth atomic layer of Si", "sort": "in place of Si", "height_over_the_boundary_A": -8.4, "neighbours": "3 Si at 1.83 to 1.86 Å", "replaces_atom": 40, "moved_off_that_site_A": 0.5, "moment_muB": {"r2SCAN": 0.8}, "counts_as_the_interface": false, "energy_eV": {"r2SCAN": 0.17}}, {"relaxed_in": "r2SCAN", "place": "the third atomic layer of Si", "sort": "in place of Si", "height_over_the_boundary_A": -4.2, "neighbours": "3 Si at 1.83 to 1.86 Å", "replaces_atom": 43, "moved_off_that_site_A": 0.5, "moment_muB": {"r2SCAN": 0.8}, "counts_as_the_interface": true, "energy_eV": {"r2SCAN": 0.22, "HSE06": 0.19}, "electron_barrier_shift_eV": {"r2SCAN": -0.15, "HSE06": -0.1}}, {"relaxed_in": "r2SCAN", "place": "the interface", "sort": "as an interstitial", "height_over_the_boundary_A": -2.5, "neighbours": "3 Si at 1.75 to 1.76 Å", "largest_move_of_another_atom_A": 0.9, "counts_as_the_interface": true, "energy_eV": {"r2SCAN": -0.54, "HSE06": -0.7}, "electron_barrier_shift_eV": {"r2SCAN": -0.33, "HSE06": -0.36}}, {"relaxed_in": "r2SCAN", "place": "the second atomic layer of Si", "sort": "in place of Si", "height_over_the_boundary_A": -2.1, "neighbours": "3 Si at 1.83 to 1.86 Å", "replaces_atom": 77, "moved_off_that_site_A": 0.5, "counts_as_the_interface": true, "energy_eV": {"r2SCAN": 0.0, "HSE06": 0.0}, "electron_barrier_shift_eV": {"r2SCAN": -0.03, "HSE06": -0.08}}, {"relaxed_in": "r2SCAN", "place": "the first atomic layer of Si", "sort": "in place of Si", "height_over_the_boundary_A": -1.2, "neighbours": "4 Si at 2.03 to 2.08 Å", "replaces_atom": 78, "counts_as_the_interface": true, "energy_eV": {"r2SCAN": 0.23}, "electron_barrier_shift_eV": {"r2SCAN": -0.2}}, {"relaxed_in": "r2SCAN", "place": "the first atomic layer of Si", "sort": "in place of Si", "height_over_the_boundary_A": -1.0, "neighbours": "3 Si at 1.86 Å", "replaces_atom": 78, "moved_off_that_site_A": 0.5, "counts_as_the_interface": true, "energy_eV": {"r2SCAN": 0.19}, "electron_barrier_shift_eV": {"r2SCAN": -0.25}}, {"relaxed_in": "r2SCAN", "place": "the interface", "sort": "as an interstitial", "height_over_the_boundary_A": 0.2, "neighbours": "2 Si at 1.65 to 1.70 Å and 1 Ni at 2.07 Å", "counts_as_the_interface": true, "energy_eV": {"r2SCAN": -0.42}, "electron_barrier_shift_eV": {"r2SCAN": 0.0}}, {"relaxed_in": "r2SCAN", "place": "the interior of NiSi₂", "sort": "as an interstitial", "height_over_the_boundary_A": 6.8, "neighbours": "2 Si at 1.67 to 1.68 Å and 1 Ni at 1.84 Å", "counts_as_the_interface": false, "energy_eV": {"r2SCAN": 0.04}}, {"relaxed_in": "r2SCAN", "place": "the interior of NiSi₂", "sort": "in place of Si", "height_over_the_boundary_A": 7.4, "neighbours": "2 Si at 1.75 to 1.78 Å and 2 Ni at 2.04 to 2.23 Å", "replaces_atom": 105, "moved_off_that_site_A": 1.1, "counts_as_the_interface": false, "energy_eV": {"r2SCAN": 0.85}}, {"relaxed_in": "r2SCAN", "place": "the interior of NiSi₂", "sort": "in place of Si", "height_over_the_boundary_A": 8.3, "neighbours": "2 Si at 1.72 to 1.75 Å and 2 Ni at 2.07 to 2.12 Å", "replaces_atom": 105, "moved_off_that_site_A": 1.2, "largest_move_of_another_atom_A": 0.8, "counts_as_the_interface": false, "energy_eV": {"r2SCAN": 0.83, "HSE06": 0.67}}, {"relaxed_in": "r2SCAN", "place": "the interior of NiSi₂", "sort": "as an interstitial", "height_over_the_boundary_A": 9.0, "neighbours": "3 Si at 1.72 to 1.90 Å and 1 Ni at 1.91 Å", "counts_as_the_interface": false, "energy_eV": {"r2SCAN": 0.15}}], "change_in_an_electrons_potential_energy": {"about": "In r²SCAN, with the dopant on that lowest site: the median over the other atoms in slices of 4 Å, against the deep atoms of Si.", "height_over_the_boundary_A": [-30, -27, -22, -17, -14, -10, -6, -2, 2, 6, 10, 14], "eV": [0.0, 0.0, 0.0, 0.0, 0.0, 0.01, 0.03, -0.11, 0.0, 0.01, 0.03, 0.03]}, "structures": {"about": "Cartesian positions in Å, both relaxed in r²SCAN. The doped one has the lowest site at the interface, and began from PET-MAD's relaxed structure. Atoms count from 1.", "cell": [[7.6993, 0.0, 0.0], [-3.8496, 6.6678, 0.0], [0.0, 0.0, 59.7085]], "boundary_z": 38.21, "held_atoms": [1, 2, 8, 9, 15, 16, 22, 23, 29, 30, 31, 32, 111, 113, 114, 121, 123, 124, 131, 133, 134, 141, 143, 144], "clean": ["Si 3.845 2.228 7.995", "Si 5.770 3.340 8.754", "Si -1.931 3.341 11.108", "Si -0.007 4.453 11.895", "Si -0.009 4.453 14.251", "Si 1.916 5.565 15.037", "Si 1.914 5.565 17.394", "Si 1.922 5.563 7.995", "Si -0.003 0.006 8.755", "Si 7.693 0.007 11.109", "Si 1.918 1.119 11.895", "Si 1.916 1.119 14.252", "Si 3.841 2.231 15.037", "Si 3.839 2.231 17.394", "Si -0.003 2.229 7.996", "Si 1.921 3.341 8.756", "Si 1.919 3.341 11.110", "Si 3.843 4.453 11.896", "Si 3.841 4.453 14.252", "Si -1.934 5.565 15.037", "Si -1.935 5.565 17.394", "Si -1.929 5.562 7.995", "Si 3.846 0.006 8.754", "Si 3.843 0.007 11.109", "Si 5.767 1.119 11.895", "Si 5.766 1.119 14.251", "Si -0.009 2.231 15.037", "Si -0.011 2.231 17.394", "H 3.842 2.230 6.500", "H 1.920 5.561 6.500", "H 0.000 2.229 6.501", "H -1.929 5.562 6.500", "Si 7.688 0.009 18.180", "Si 7.686 0.010 20.537", "Si 1.911 1.121 21.322", "Si 1.910 1.122 23.679", "Si 3.834 2.234 24.465", "Si 3.832 2.234 26.822", "Si 5.756 3.346 27.607", "Si 5.755 3.346 29.964", "Si -0.020 4.458 30.750", "Si -0.023 4.459 33.107", "Si 1.902 5.571 33.892", "Si 5.763 3.343 18.180", "Si -1.938 3.343 20.537", "Si -0.013 4.455 21.322", "Si -0.015 4.456 23.679", "Si 1.909 5.567 24.465", "Si 1.907 5.568 26.822", "Si 7.681 0.012 27.607", "Si 7.680 0.012 29.964", "Si 1.905 1.124 30.750", "Si 1.902 1.125 33.107", "Si 3.826 2.237 33.892", "Si 3.839 0.009 18.180", "Si 3.837 0.010 20.537", "Si 5.761 1.121 21.322", "Si 5.759 1.122 23.679", "Si -0.016 2.233 24.465", "Si -0.018 2.234 26.822", "Si 1.907 3.346 27.607", "Si 1.905 3.346 29.964", "Si 3.829 4.458 30.750", "Si 3.827 4.459 33.107", "Si -1.948 5.571 33.892", "Si 1.914 3.343 18.180", "Si 1.912 3.344 20.536", "Si 3.836 4.455 21.322", "Si 3.834 4.456 23.679", "Si -1.941 5.567 24.465", "Si -1.943 5.568 26.822", "Si 3.831 0.012 27.607", "Si 3.830 0.012 29.964", "Si 5.754 1.124 30.750", "Si 5.752 1.125 33.107", "Si -0.023 2.237 33.892", "Si 1.907 5.567 36.251", "Si 7.682 0.010 37.032", "Si 7.652 0.027 39.392", "Ni 1.877 5.584 40.234", "Si 1.863 5.592 42.462", "Si 1.875 1.140 40.777", "Ni -0.063 4.481 43.215", "Si 3.831 2.233 36.251", "Si 5.757 3.344 37.032", "Si 5.728 3.361 39.393", "Ni 3.802 2.250 40.234", "Si 3.788 2.258 42.462", "Si -0.050 4.474 40.777", "Ni 1.862 1.147 43.215", "Si -1.943 5.567 36.251", "Si 3.832 0.010 37.032", "Si 3.803 0.027 39.393", "Ni -1.973 5.584 40.235", "Si -1.987 5.591 42.462", "Si 5.725 1.140 40.777", "Ni 3.787 4.481 43.215", "Si -0.018 2.233 36.251", "Si 1.907 3.344 37.032", "Si 1.878 3.361 39.392", "Ni -0.048 2.250 40.234", "Si -0.062 2.258 42.462", "Si 3.800 4.474 40.777", "Ni 5.712 1.147 43.215", "Si 5.732 1.135 45.525", "Si 1.866 3.367 43.935", "Ni 3.811 0.021 46.274", "Si 3.834 0.008 48.603", "Si -0.035 2.242 47.041", "Ni -1.935 5.562 49.360", "Si -1.929 5.558 51.691", "Si 5.766 1.115 50.157", "Ni 3.845 4.446 52.450", "Si 3.846 0.001 53.209", "Si 3.808 4.469 45.525", "Si 3.790 0.034 43.935", "Ni 1.886 3.355 46.274", "Si 1.909 3.342 48.603", "Si -1.960 5.576 47.041", "Ni -0.011 2.228 49.360", "Si -0.004 2.224 51.691", "Si 3.842 4.449 50.157", "Ni 5.770 1.112 52.450", "Si 1.921 3.335 53.209", "Si 1.883 1.135 45.525", "Si 5.715 3.368 43.935", "Ni 7.661 0.022 46.274", "Si 7.684 0.008 48.603", "Si 3.814 2.242 47.041", "Ni 1.914 5.561 49.360", "Si 1.920 5.558 51.691", "Si 1.917 1.115 50.157", "Ni -0.004 4.446 52.450", "Si 7.695 0.001 53.209", "Si -0.042 4.468 45.525", "Si 7.640 0.033 43.935", "Ni 5.736 3.355 46.274", "Si 5.759 3.342 48.603", "Si 1.890 5.576 47.041", "Ni 3.839 2.228 49.360", "Si 3.845 2.224 51.691", "Si -0.008 4.449 50.157", "Ni 1.921 1.112 52.450", "Si 5.771 3.335 53.209"], "doped": ["Si 3.845 2.228 8.259", "Si 5.770 3.340 9.018", "Si -1.917 3.334 11.372", "Si 0.008 4.445 12.158", "Si 0.018 4.441 14.513", "Si 1.944 5.551 15.299", "Si 1.954 5.548 17.656", "Si 1.922 5.563 8.260", "Si -0.003 0.006 9.019", "Si 7.707 0.000 11.372", "Si 1.933 1.111 12.157", "Si 1.942 1.106 14.512", "Si 3.868 2.217 15.296", "Si 3.878 2.214 17.652", "Si -0.003 2.229 8.260", "Si 1.921 3.341 9.021", "Si 1.932 3.334 11.373", "Si 3.858 4.445 12.158", "Si 3.867 4.441 14.513", "Si -1.907 5.552 15.297", "Si -1.896 5.548 17.652", "Si -1.929 5.562 8.259", "Si 3.846 0.006 9.019", "Si 3.857 0.000 11.372", "Si 5.783 1.111 12.158", "Si 5.792 1.106 14.513", "Si 0.019 2.217 15.297", "Si 0.029 2.214 17.653", "H 3.842 2.230 6.764", "H 1.920 5.561 6.765", "H 0.000 2.229 6.766", "H -1.929 5.562 6.764", "Si 7.730 -0.009 18.440", "Si 7.739 -0.014 20.797", "Si 1.965 1.095 21.589", "Si 1.975 1.089 23.950", "Si 3.905 2.205 24.728", "Si 3.919 2.202 27.087", "Si 5.845 3.301 27.910", "Si 5.864 3.290 30.290", "Si 0.107 4.438 31.037", "Si 0.139 4.451 33.411", "Si 2.077 5.477 34.387", "Si 5.804 3.325 18.434", "Si -1.887 3.319 20.788", "Si 0.037 4.430 21.574", "Si 0.045 4.424 23.928", "Si 1.972 5.536 24.703", "Si 1.981 5.532 27.053", "Si 7.753 -0.027 27.838", "Si 7.760 -0.033 30.186", "Si 1.986 1.084 30.945", "Si 1.972 1.092 33.284", "Si 3.913 2.180 34.038", "Si 3.878 -0.009 18.437", "Si 3.886 -0.014 20.793", "Si 5.812 1.097 21.574", "Si 5.821 1.093 23.928", "Si 0.044 2.204 24.716", "Si 0.054 2.199 27.070", "Si 1.982 3.313 27.839", "Si 1.991 3.310 30.186", "Si 3.906 4.421 30.975", "Si 3.913 4.417 33.319", "Si -1.850 5.535 34.039", "Si 1.955 3.323 18.440", "Si 1.963 3.317 20.796", "Si 3.890 4.429 21.577", "Si 3.899 4.423 23.932", "Si -1.876 5.528 24.727", "Si -1.865 5.518 27.087", "Si 3.912 -0.028 27.848", "Si 3.920 -0.032 30.199", "Si 5.841 1.034 31.037", "Si 5.847 1.000 33.411", "Si 0.046 2.204 34.064", "N 2.271 5.364 36.198", "Si 7.420 -0.219 36.954", "Si 7.567 0.020 39.344", "Ni 1.793 5.636 40.245", "Si 1.817 5.621 42.474", "Si 1.825 1.173 40.822", "Ni -0.102 4.494 43.202", "Si 3.814 2.331 36.360", "Si 5.803 3.324 37.108", "Si 5.681 3.392 39.441", "Ni 3.745 2.303 40.238", "Si 3.743 2.282 42.468", "Si -0.105 4.483 40.784", "Ni 1.833 1.167 43.252", "Si -2.031 5.544 36.360", "Si 3.463 0.230 37.251", "Si 3.738 0.068 39.501", "Ni -2.043 5.613 40.238", "Si -2.027 5.623 42.468", "Si 5.692 1.189 40.784", "Ni 3.740 4.511 43.206", "Si 0.042 2.205 36.391", "Si 1.980 3.694 36.954", "Si 1.845 3.445 39.344", "Ni -0.064 2.264 40.192", "Si -0.080 2.272 42.440", "Si 3.719 4.525 40.786", "Ni 5.683 1.178 43.202", "Si 5.712 1.152 45.522", "Si 1.827 3.390 43.948", "Ni 3.797 0.032 46.272", "Si 3.829 0.012 48.603", "Si -0.059 2.258 47.041", "Ni -1.942 5.567 49.358", "Si -1.929 5.558 51.691", "Si 5.759 1.120 50.159", "Ni 3.845 4.446 52.450", "Si 3.846 0.001 53.209", "Si 3.779 4.487 45.523", "Si 3.765 0.051 43.939", "Ni 1.862 3.374 46.282", "Si 1.900 3.352 48.608", "Si -1.980 5.591 47.038", "Ni -0.020 2.234 49.360", "Si -0.004 2.224 51.691", "Si 3.835 4.454 50.158", "Ni 5.770 1.112 52.450", "Si 1.921 3.335 53.209", "Si 1.859 1.151 45.543", "Si 5.675 3.394 43.930", "Ni 7.634 0.036 46.282", "Si 7.672 0.013 48.608", "Si 3.793 2.255 47.038", "Ni 1.906 5.568 49.370", "Si 1.920 5.558 51.691", "Si 1.910 1.120 50.157", "Ni -0.004 4.446 52.450", "Si 7.695 0.001 53.209", "Si -0.065 4.482 45.522", "Si 7.604 0.060 43.948", "Ni 5.710 3.372 46.270", "Si 5.750 3.348 48.603", "Si 1.870 5.589 47.051", "Ni 3.832 2.232 49.358", "Si 3.845 2.224 51.691", "Si -0.016 4.454 50.159", "Ni 1.921 1.112 52.450", "Si 5.771 3.335 53.209"]}, "notes_on_the_results": {"warnings": ["At the interface r²SCAN puts N 0.54 eV lower as an interstitial, so the main values aren't those of its lowest site.", "Inside Si, r²SCAN puts N 0.27 eV lower as an interstitial, so the main value from there isn't counted from its lowest site.", "Inside NiSi₂, r²SCAN puts N 0.79 eV lower as an interstitial, so the main value from there isn't counted from its lowest site."]}, "run_times": ["r²SCAN relaxation in our DFT code, 47 runs (144 to 145 atoms): 108 to 776 s each on 16 vCPUs (AMD EPYC, Intel Xeon).", "search of the dopant's sites with the learned potential PET-MAD (144 atoms): 808 s on 16 vCPUs (AMD EPYC).", "r²SCAN single point in our DFT code, 30 runs (2 to 145 atoms): 3 to 698 s each on 16 vCPUs (AMD EPYC).", "r²SCAN single point in our DFT code, 3 runs (144 atoms): 487 to 596 s each on 32 vCPUs (AMD EPYC).", "HSE06 single point in our DFT code, 5 runs (144 to 145 atoms): 195 to 360 s each on 32 vCPUs (AMD EPYC).", "HSE06 single point in our DFT code, 7 runs (2 to 145 atoms): 7 to 400 s each on 16 vCPUs (AMD EPYC).", "run in our DFT code that needed a larger machine, 2 runs (144 atoms): 660 to 850 s each on 32 vCPUs (AMD EPYC).", "run in our DFT code that needed a larger machine, 2 runs (144 atoms): 630 to 713 s each on 60 vCPUs (AMD EPYC, Intel Xeon).", "HSE06 single point in our DFT code, 2 runs (144 atoms): 980 to 2,479 s each on 60 vCPUs (Intel Xeon).", "r²SCAN band edges of a bulk crystal in our DFT code, 2 runs (2 atoms): 5 s each on 16 vCPUs (AMD EPYC).", "HSE06 band edges of a bulk crystal in our DFT code (2 atoms): 7 s on 16 vCPUs (AMD EPYC)."]}